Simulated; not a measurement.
{"formula": "YZr5Ru6", "space_group": "Cmmm", "property": "plasma frequency and Fermi velocity", "method": {"name": "r²SCAN", "program": "The DFT code and BoltzTraP2 26.3.1", "known_error": "In our tests on 28 metals, its plasma frequencies missed the measured ones by 13% in the median and were mostly too high, most of all in the magnets Fe and FeSn, at 1.7 and 2.6 times the measured."}, "notes": ["BoltzTraP2 interpolated the bands from 1134 irreducible k-points. The sums over the Fermi surface are at 300 K, without spin–orbit coupling. The plasma frequency is Drude's, unscreened. All electrons are taken to have one mean free path λ, which isn't calculated. Correlations that make electrons heavier are left out."], "values": {"plasma_frequency_eV": 4.71, "rms_fermi_velocity_1e5_m_per_s": 7.75, "resistivity_times_mean_free_path_1e-16_ohm_m2": 17.7, "lowest_plasma_frequency_eV": 4.63, "highest_plasma_frequency_eV": 4.82, "resistivity_times_mean_free_path_along_best_axis_1e-16_ohm_m2": 17.1, "resistivity_times_mean_free_path_along_worst_axis_1e-16_ohm_m2": 18.3}, "structure": {"cell": {"a": 4.639, "b": 13.924, "c": 6.562}, "sites": [["Y", "2a", 0, 0, 0], ["Zr", "2d", 0, 0, 0.5], ["Zr", "4i", 0, 0.3326, 0], ["Zr", "4j", 0, 0.3333, 0.5], ["Ru", "4l", 0, 0.5, 0.2587], ["Ru", "8n", 0, 0.1701, 0.2537]], "relaxed_in": "r²SCAN", "starting_structure": "a calculated one from the Alexandria database"}, "ground_state": {"method": "r²SCAN", "program": "dft", "energy_above_hull_meV_per_atom": 11, "magnetic_order": "none"}, "notes_on_the_results": {"notes": ["The plasma frequency is 4.82 eV along c, 4.67 along a and 4.63 along b, with a root mean square of 4.71. On their own k-mesh, these sums have 0.25 states per eV and atom at the Fermi level.", "The resistivity times λ is 17.1 × 10⁻¹⁶ Ω m² along c, 17.9 along b and 18.3 along a, with a harmonic mean of 17.7."]}, "run_times": {"this_property": ["r²SCAN single point with band energies, 8 runs (12 atoms, 192 k-points): from 11 s (bands at 72 k-points) to 40 s (bands at 320 k-points) on 16 vCPUs, summing to 3.4 min.", "BoltzTraP2, band interpolation and Boltzmann transport, 4 runs (12 atoms): from 6 s (6 bands, 72 irreducible k-points) to 11 s (7 bands, 1,134 irreducible k-points) on 4 vCPUs (Intel Xeon), summing to 32 s.", "Together these used 57 vCPU-minutes."]}}